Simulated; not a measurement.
{"formula": "V4CrGa", "space_group": "C2/m", "property": "magnetocrystalline anisotropy and orbital moments", "method": {"name": "r²SCAN with spin–orbit coupling, in the projected form, by second variation, summed by tetrahedra, without the spins' canting", "program": "dft", "known_error": "On 20 ferromagnetic metals in our tests, given their measured structures and orders, it had the measured easy direction for 16 and the anisotropy constant within a factor of two for 10, but another order can reverse its sign. r²SCAN has no unique form for spins that can tilt. On 60 random magnets with small cells, in the DFT code but with smearing, older PAW data and coarser k-meshes, the spin–orbit part in its multicollinear form, which we trust less, differed from the projected form's by a median of 21%, and had the other sign for 6."}, "notes": ["The anisotropy is for 0 K, and includes the dipolar energy. We haven't tested the orbital moments against measurements.", "The remaining notes are on the crystal's structure and ground state.", "r²SCAN puts the magnetic metals Cr, Fe and Co too low in energy beside many of their compounds, so one that has been made can seem unstable, most of all where that element is among its competing phases.", "r²SCAN can give a metal moments that are too large, or that the real one lacks, and can choose the wrong order."], "values": {"anisotropy_constant_MJ_per_m3": 0.12, "anisotropy_energy_meV_per_magnetic_atom": 0.013, "easy_axis": "[1 0 −3]", "hard_axis": "[0.66 0 1]", "direction_is_clear_of_the_k_point_error": true, "orbital_moments_μB": {"spins along [1 0 −3]": {"V1": -0.016, "V2": -0.014, "Cr": -0.01}, "spins along b": {"V1": -0.013, "V2": -0.012, "Cr": -0.013}}}, "structure": {"cell": {"a": 9.095, "b": 4.212, "c": 5.209, "beta": 125.79}, "sites": [["V", "4i", 0.325, 0, 0.4962], ["V", "4i", 0.3412, 0, 0.0225], ["Cr", "2a", 0, 0, 0], ["Ga", "2c", 0, 0, 0.5]], "relaxed_in": "r²SCAN", "starting_structure": "a calculated one from the Alexandria database"}, "ground_state": {"method": "r²SCAN", "program": "dft", "energy_above_hull_meV_per_atom": 115, "magnetic_order": "antiferromagnetic"}, "notes_on_the_results": {"notes": ["In the calculated order, spins are parallel out to 2.52 Å, and opposed in all of the Cr–V1 pairs at 2.55 Å and in half of the V1–V2 pairs at 2.56 Å. An element's sites are numbered as they come in the structure. The real crystal's pattern can be another.", "Spin–orbit coupling is added to the collinear state by second variation. In r²SCAN the spin moments within atomic spheres are V1 ±1.13, V2 ±0.83, Cr ±1.99 μB. The magnetic atoms are taken to be those of V1, V2 and Cr.", "The easiest direction is [1 0 −3]. Spins along b cost 0.0126 meV per magnetic atom more, and along [0.66 0 1], the hardest, 0.0212. The barrier between the first two is K = 0.125 MJ/m³, to within about 0.003 from the k-points and how they are summed.", "In meV per magnetic atom, the energy along b less that along [1 0 −3] is made of +0.0079 from spin–orbit coupling in second variation with smearing, −0.0005 from removing the smearing and +0.0052 from the dipolar fields between the atoms (without a sample's shape). Half the change in each element's spin–orbit energy is V +0.0035, Cr +0.0051, Ga −0.0007. That splits what two elements cause together equally between them, and would add up to the first part if second order were exact.", "Orbital moments are means over a site's atoms, projected on orthogonalised (Löwdin) atomic orbitals, in second variation, and positive where parallel to the atom's spin.", "The dipolar part is summed over the spin density of the run without spin–orbit coupling. It leaves out each atom's field on itself, taking an atom to be all the points that lie nearest to it.", "In its projected form, r²SCAN sees the spin density only along the direction that is being tested, so a tilt of the spins away from that direction has no exchange field. Symmetry lets the spins cant when they lie along some of these directions. The projected form leaves out the energy of that canting, which can exceed the whole anisotropy, and reverse its sign.", "The finest k-mesh has 2,304 points. The directions' energies are summed on it by tetrahedra, which have no smearing but converge more slowly with the k-mesh. The density, the spin and orbital moments and the elements' shares have a Gaussian smearing of 0.1 eV. The PAW data and the cutoff, of 528 eV, are the defaults of the DFT code."]}, "run_times": {"this_property": ["r²SCAN single point (12 atoms, 288 k-points, spin-polarised): 28 s on 8 vCPUs (Intel Xeon).", "NumPy and SciPy, dipolar sum over the spin density: 4 s on 8 vCPUs (Intel Xeon).", "r²SCAN single point with force-theorem magnetic anisotropy, continued from the converged state (12 atoms, 288 k-points, 2,304-point k-mesh for the non-self-consistent bands, spin-polarised): 5.2 min on 8 vCPUs (Intel Xeon).", "Together these used 46 vCPU-minutes."]}}